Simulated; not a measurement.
{"formula": "Mn3PdN", "space_group": "Pm-3m", "property": "plasma frequency and Fermi velocity", "method": {"name": "r²SCAN", "program": "The DFT code and BoltzTraP2 26.3.1", "known_error": "In our tests on 28 metals, its plasma frequencies missed the measured ones by 13% in the median and were mostly too high, most of all in the magnets Fe and FeSn, at 1.7 and 2.6 times the measured."}, "notes": ["BoltzTraP2 interpolated the bands from 160 irreducible k-points. The sums over the Fermi surface are at 300 K, without spin–orbit coupling, averaged over magnetic domains. The plasma frequency is Drude's, unscreened. All electrons are taken to have one mean free path λ, which isn't calculated. Correlations that make electrons heavier are left out.", "These are the figures of the magnetic order that is given, and can change much with that order.", "The remaining notes are on the crystal's structure and ground state.", "r²SCAN can give a metal moments that are too large, or that the real one lacks, and can choose the wrong order.", "r²SCAN's large moments on Mn made several metals' volumes over 5% too large in our tests."], "caution": "The crystal's structure or ground state is in some doubt; see the notes after the results.", "values": {"plasma_frequency_eV": 3.06, "rms_fermi_velocity_1e5_m_per_s": 3.38, "resistivity_times_mean_free_path_1e-16_ohm_m2": 18.9}, "structure": {"cell": {"a": 3.979}, "sites": [["Mn", "3c", 0, 0.5, 0.5], ["Pd", "1a", 0, 0, 0], ["N", "1b", 0.5, 0.5, 0.5]], "relaxed_in": "r²SCAN", "starting_structure": "a measured one from the Crystallography Open Database"}, "ground_state": {"method": "r²SCAN", "program": "dft", "energy_above_hull_meV_per_atom": 0, "magnetic_order": "antiferromagnetic"}, "notes_on_the_results": {"notes": ["The remaining notes are on the crystal's structure and ground state.", "In its magnetic order, a distortion strains the crystal by up to 1.2% and shifts atoms by up to 0.05 Å, which is averaged out in the structure that is given."]}, "run_times": {"this_property": ["r²SCAN single point with band energies, 3 runs (10 atoms, 720 k-points, spin-polarised): from 24 s (bands at 160 k-points) to 33 s (bands at 72 k-points) on 16 vCPUs (AMD EPYC), summing to 88 s.", "BoltzTraP2, band interpolation and Boltzmann transport, 2 runs (10 atoms, 8 bands): 4 s (72 irreducible k-points) and 4 s (160 irreducible k-points) on 4 vCPUs (Intel Xeon).", "Together these used 24 vCPU-minutes."]}}